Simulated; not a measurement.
{"formula": "BaZrO3", "space_group": "Pm-3m", "property": "vacancy", "of": {"defect": "Zr vacancy", "charge": 0}, "method": {"name": "r²SCAN supercell, relaxed in a fixed cell", "program": "dft", "known_error": "In 25 pure metals the vacancy's energy was 0.3 eV from the measured one on average and up to 1.1 eV off, and five vacancies other than O's in compounds with a gap were 0.2 to 1.1 eV too low; no alloy or metallic compound was checked, and of magnetic compounds only two oxides, whose O vacancies were 0.3 and 0.9 eV too high."}, "notes": ["Only the neutral defect was calculated, though in a crystal with a gap a charged one may cost less.", "The remaining notes are on the crystal's structure and ground state.", "The gap in r²SCAN is typically 20 to 30% too narrow, by our tests."], "values": {"formation_energy_with_its_atom_put_in_its_element_eV": null, "element_as": null, "change_of_net_moment_muB": null}, "structure": {"cell": {"a": 4.205}, "sites": [["Ba", "1a", 0, 0, 0], ["Zr", "1b", 0.5, 0.5, 0.5], ["O", "3c", 0, 0.5, 0.5]], "relaxed_in": "r²SCAN", "starting_structure": "a measured one from the Crystallography Open Database"}, "ground_state": {"method": "r²SCAN", "program": "dft", "energy_above_hull_meV_per_atom": 0, "magnetic_order": "none"}, "notes_on_the_results": {"notes": ["Its energy isn't settled. One Ba lies 7.0 Å away, about as far as the supercell reaches, yet its bond to one O, which is 4.7 Å from the defect, goes from 2.99 to 3.30 Å. So the distortion may be that of the defect and its copies together, and a lone one's may differ. In a supercell of 60 atoms that repeats every 10.3 Å, the calculation gave 15.91 eV for the vacancy, against ω-Zr (space group P6/mmm, lower in r²SCAN than its usual form). A lone vacancy's energy in this crystal may be very different, so nothing here counts as a value. A learned potential (PET-OMat) gave DFT its first guess. Three further starting structures for DFT had a new bond or two between the vacancy's anions. Those gave no clearly lower form."]}, "run_times": {"this_property": ["The learned potential PET-OMat, relaxations of a supercell with a vacancy (59 atoms, 1 defect position): 66 s on 16 vCPUs (Intel Xeon).", "r²SCAN relaxation in a fixed cell, 7 runs (8 k-points): from 22 s (59 atoms, 6 steps) to 80 s (59 atoms, spin-polarised, 13 steps) on 16 vCPUs (AMD EPYC), summing to 5.6 min.", "r²SCAN single point, 12 runs: from 15 s (59 atoms, 8 k-points, spin-polarised) to 46 s (59 atoms, 3×3×3 k-mesh) on 16 vCPUs (AMD EPYC), summing to 6.4 min.", "r²SCAN single point, 3 runs: from 4 s (5 atoms, 324 k-points) to 28 s (59 atoms, 8 k-points) on 4 vCPUs, summing to 36 s.", "Together these used 3.6 vCPU-hours.", "Its runs, timed or not, include those on the perfect crystal, but not any shared ones behind its element's energy."]}}